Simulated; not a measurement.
{"formula": "Na3Np2HfS6", "space_group": "C2/m", "property": "Mössbauer parameters", "of": {"nucleus": "237Np"}, "method": {"name": "r²SCAN", "program": "dft", "known_error": "In our tests its isomer shifts missed 6 measured ones by 6 mm/s on average, of a range of 92."}, "notes": ["The parameters are for atoms at rest. They are calculated with harder PAW data than usual. Velocities are for the γ ray of 59.54 keV. The coupling is eQVzz, for the ground level's tabulated quadrupole moment Q of +3886 mb (Stone, IAEA, INDC(NDS)-0833, 2021).", "The isomer shift is against NpAl₂, from the density at the nucleus by a straight line that is fitted to the measured shifts of 6 sites. So few sites, of which only one is in a metal, make the known error itself unsure. The one of Np(VI) was missed by 16 mm/s when it was left out of the fit. We haven't compared this nucleus's calculated couplings with measured ones.", "Spin–orbit coupling is left out, which can move the gradients at and beside Np and Hf. In our tests it moved some heavy elements' by next to nothing, and Bi's in Bi₂Se₃ by over half.", "The gradients are those of the magnetic state, whose order, uneven filling of the orbitals or slight distortion can give a site a gradient or an asymmetry that the structure's symmetry forbids.", "The remaining notes are on the crystal's structure and ground state.", "A partly filled 5f shell has several states in r²SCAN, and a calculation can end in one that is up to 0.1 eV per atom above the lowest, with another gap and another ranking of the magnetic orders. In our tests, r²SCAN's volumes for metals with moments on uranium, plutonium or americium ran from 6% too small to 15% too large.", "The ground state's moments on neptunium are the spins alone, without the orbital moments that spin–orbit coupling brings. The real moments on neptunium, and their order, may be quite different, and in many such metals they vanish.", "r²SCAN can give a metal moments that are too large, or that the real one lacks, and can choose the wrong order."], "caution": "The crystal's structure or ground state is in some doubt; see the notes after the results.", "values": {"sites": {"Np": {"isomer_shift_mm_per_s": 19, "quadrupole_coupling_mm_per_s": null}}}, "structure": {"cell": {"a": 6.802, "b": 11.825, "c": 7.029, "beta": 109.03}, "sites": [["Na", "2a", 0, 0, 0], ["Na", "4g", 0, 0.332, 0], ["Np", "4h", 0, 0.167, 0.5], ["Hf", "2d", 0, 0.5, 0.5], ["S", "4i", 0.2654, 0, 0.7273], ["S", "8j", 0.232, 0.345, 0.7302]], "relaxed_in": "r²SCAN", "starting_structure": "a calculated one from the Alexandria database"}, "ground_state": {"method": "r²SCAN", "program": "dft", "energy_above_hull_meV_per_atom": 37, "magnetic_order": "antiferromagnetic"}, "notes_on_the_results": {"notes": ["At Np the calculation gives a quadrupole coupling eQVzz of +25.01 mm/s, from Vzz = +12.8 at 57° to its shortest bond (to S) and η = 0.15, with Vzz in 10²¹ V/m².", "No quadrupole coupling is given as a value, since the f shell may be partly filled, and this calculation can't be relied on for which of its orbitals are filled.", "No hyperfine field is given, since at Np it usually comes mostly from the 5f electrons' orbital moment, which needs spin–orbit coupling.", "The remaining notes are on the crystal's structure and ground state.", "The ground state's Fermi level lies about 0.4 eV above a gap of about 0.7 eV, with 2 electrons between them for every 24 atoms. DFT can miss strong correlation in the 5f bands of neptunium, so the real states at the Fermi level may be quite different.", "Spin–orbit coupling takes the ground state's density of states at the Fermi level from 0.31 to 0.42 per eV per atom."]}, "run_times": {"this_property": ["r²SCAN single point with electric field gradients, with its SCF unconverged, 2 runs (24 atoms, 384 k-points, spin-polarised, 800 eV cutoff): 17 to 44 min each on 32 vCPUs (Intel Xeon).", "r²SCAN single point with electric field gradients, with its SCF unconverged, 2 runs (24 atoms, 180 k-points, spin-polarised, 800 eV cutoff): 23 to 43 min each on 16 vCPUs (Intel Xeon).", "r²SCAN single point with electric field gradients, 2 runs (24 atoms, spin-polarised, 800 eV cutoff): 40 min (180 k-points) and 59 min (384 k-points) on 32 vCPUs (Intel Xeon).", "Together these used 103 vCPU-hours."]}}